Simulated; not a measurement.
{"formula": "Ti5Ge3", "space_group": "P6_3/mcm", "property": "relaxed structure and ground state", "method": {"name": "revPBE", "program": "dft", "in_general": "The crystal is relaxed with density functional theory in a plane-wave PAW code, using revPBE, a GGA functional, with spin. DFT starts from a learned potential's guess (PET-MAD or PET-OMat) where that lies near the starting structure, and from the starting structure too where the guess goes far. A few collinear magnetic orders are tried wherever a moment survives, and the relaxation keeps the starting symmetry unless such an order lowers it. All this is at 0 K, for perfectly ordered crystals, without zero-point energy, spin–orbit coupling, a Hubbard U or long-range dispersion forces."}, "structure": {"cell": {"a": 7.625, "c": 5.25}, "sites": [["Ti", "4d", "1/3", "2/3", 0], ["Ti", "6g", 0.2504, 0, 0.25], ["Ge", "6g", 0.6105, 0, 0.25]], "relaxed_in": "revPBE", "starting_structure": "a measured one from the Crystallography Open Database", "before_relaxation": {"space_group": "P6_3/mcm", "cell": {"a": 7.537, "c": 5.223}, "sites": [["Ti", "4d", "1/3", "2/3", 0], ["Ti", "6g", 0.23, 0, 0.25], ["Ge", "6g", 0.6, 0, 0.25]]}}, "values": {"volume_Å3_per_atom": 16.52, "density_g_per_cm3": 5.74, "formation_energy_eV_per_atom": -0.676, "band_gap_eV": 0.0, "magnetic_order": "none"}, "measured": ["Measured at an unlisted temperature: a = 7.537 Å and c = 5.223 Å (Journal of Metals 3, 772, 1951; COD 1539020). The relaxed volume is 2.9% larger. In the measured cell, the relaxed fractional coordinates put every atom within 0.16 Å of its measured place."], "notes_on_the_results": {"notes": ["Relaxed Ti₅Ge₃: space group P6_3/mcm, 16 atoms in the primitive cell, 16.52 Å³ per atom, 5.74 g/cm³", "Neighbours: Ti1 has 8 Ti (2 at 2.63 and 6 at 3.19 Å) and 6 Ge at 2.70 Å. Ti2 has 5 Ge (2 at 2.61, 1 at 2.75 and 2 at 2.83 Å) and 10 Ti (4 at 3.19, 4 at 3.25 and 2 at 3.31 Å). Ge has 9 Ti at 2.61 to 2.83 Å and 2 Ge at 3.12 Å.", "Formation energy: −0.676 eV per atom, from hcp Ti (space group P6_3/mmc) and Ge (space group Fd-3m).", "Magnetism: no moments. No lower state came from starting with parallel or opposed spins.", "Band gap (revPBE): none, so it is a metal. The density of states at the Fermi level, averaged over about 0.1 eV, is 0.65 per eV per atom."]}, "run_times": {"this_calculation": ["revPBE single point, 10 runs (16 atoms): from 6 s (175 k-points, light settings) to 45 s (175 k-points, spin-polarised, light settings) on 4 vCPUs (AMD EPYC), summing to 3.6 min.", "revPBE single point (16 atoms, 175 k-points, spin-polarised, light settings): 35 s on 16 vCPUs (Intel Xeon).", "revPBE relaxation (16 atoms, 175 k-points, 6 steps): 29 s on 4 vCPUs (AMD EPYC).", "revPBE single point with band energies (16 atoms, 200 k-points, bands at 104 k-points): 22 s on 16 vCPUs (Intel Xeon).", "Together these used 32 vCPU-minutes."]}}